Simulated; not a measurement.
{"material": "amorphous SiO₂/largely crystalline HfO₂ with an oxide layer of 75% Tb and 25% Ti", "family": "dipole layers between amorphous silica and largely crystalline hafnia", "design": {"dopant": "Ti", "codopant": "Tb", "share": 75}, "added_cations_1e14_per_cm2": {"Tb": 5.44, "Ti": 1.81}, "method": "Learned potentials made this structure. NEP89 quenched the two films, and PET-MAD relaxed them, and then, with every mass set to 25 u, melted the middle of the stack at 5000 K, held it at 3200 K for 4.5 ps, cooled it to 1400 K in 9 ps and then to 100 K, and relaxed it. r²SCAN in our DFT code at 500 eV (PAW, Γ point, dipole correction) then relaxed it for up to 12 steps, towards 0.12 eV/Å. Atoms tagged 0 stayed where the potentials put them, and those tagged 2 moved as one body. The undoped stacks' and crystalline oxides' values were calculated beforehand in our DFT code, with the same PAW files. A threshold shift is the vacuum step of a blank, which is the same stack with a layer of HfO₂, less this stack's. The learned potential is poor for open 4f shells, so it melted Y in place of Tb, and only the DFT relaxation tells the two apart. There Tb is trivalent, with its 4f electrons held in the core, so their levels are left out of the gap.", "check_against_measurements": "This method missed its check: for six elements, differences between mean shifts were 0.32 V off, where 0.25 was allowed and predicting no change gives 0.44. That supports a large change's direction, and not its size. The other quantities are unchecked. No measured shift was compared for Tb. Measured with Ti alone, in other stacks: about +0.25 V for 1 nm of its oxide (Maeng et al., Applied Physics Letters 96, 082905, 2010).", "limits": "There is no silicon channel, gate metal or fixed charge, and the layer was put at the interface by hand. The potentials have no explicit long-range electrostatics. PET-MAD's energies favour large dipoles more than r²SCAN's do, so it probably exaggerates differences between layers. The slab's free faces can set its gap. The melt's height is fixed by an assumed volume for each oxide, which the added thickness mostly repeats.", "note": "This is one small glass. Its step scatters from glass to glass by 0.6 to 1.2 V, depending on the layer, so only the mean of many is a prediction. A state's shares are as our DFT code divides it among the atoms, and another division would give other shares.", "caution": "Some of these results are doubtful; see the notes after them.", "zero_of_the_shifts": "The blank only adds HfO₂ to HfO₂, which should shift nothing, yet its vacuum step lies 0.26 ± 0.05 V from that of the stack with no layer, for an unknown cause. So the zero of these shifts is unsure by about that much, and those from the blank were mostly more negative than the measured ones. This layer's mean shift is negative from the blank and positive from the stack with no layer, so the calculation doesn't show which way it moves a threshold.", "threshold_shift_of_all_cells_V": {"mean": -0.257, "standard_error": 0.068, "cells": 128, "mean_from_the_stack_with_no_layer": 0.008}, "r2SCAN": {"vacuum_step_hafnia_less_silica_eV": -0.917, "slab_gap_eV": 3.494, "highest_filled_state_shares": {"O": 0.94, "Si": 0.0, "Hf": 0.05, "Ti": 0.0, "Tb": 0.0}, "lowest_empty_state_shares": {"O": 0.23, "Si": 0.0, "Hf": 0.04, "Ti": 0.71, "Tb": 0.02}, "threshold_shift_V": -0.941, "largest_force_left_eV_per_angstrom": 0.732, "dopants": {"Tb": {"effective_coordination_number": 5.43, "oxygen_bond_angstrom": 2.258, "share_of_its_oxygens_on_Si": 0.21, "share_of_its_oxygens_on_Hf": 0.62}, "Ti": {"effective_coordination_number": 4.05, "oxygen_bond_angstrom": 1.85, "share_of_its_oxygens_on_Si": 0.22, "share_of_its_oxygens_on_Hf": 0.44}}, "Si_O_Si_bridges": 46, "oxygens_on_one_Si": 4, "O_O_bonds": 0}, "structure_from_the_learned_potentials": {"cell_angstrom": [10.5, 10.5, 29.0], "elements": "O O Si O Si O O O O O Si Si O O O O O O O Si O O Si O O O O O Si O O O O Si O Si O Si O O Si O O O Si O O O Si O Si Si Si Si Si O O O O O O O O O Si Si Si Si O Si O Si Hf O O O Hf Hf O O O O O O Hf Hf O O O O O O O O O O O O O O O Hf Hf O O Hf Hf O O Hf Hf O O O Hf O O Hf Hf Hf O Hf O O O O O Hf O O Hf Hf O Hf O O O O Hf Hf O O Hf Hf O Ti Tb O Tb Ti O Tb Tb O O O Tb O O O O Tb O O O", "tags": "000100110111100000111011001101010000010101100100101111111100111110000000112212212121222121111221222222112111122221221122112121122211211112121112111111111111111111111", "positions_angstrom": [[3.497, 2.172, 6.177], [4.709, 10.22, 8.504], [0.591, 2.062, 8.539], [7.473, 2.583, 9.236], [2.102, 1.363, 6.187], [1.678, 7.81, 5.079], [0.881, 2.096, 10.106], [3.11, 3.523, 10.734], [9.574, 1.588, 8.195], [8.754, 0.522, 10.384], [6.938, 4.037, 9.666], [9.476, 5.225, 11.263], [5.69, 3.961, 10.667], [1.025, 2.388, 5.522], [9.637, 4.157, 6.27], [4.038, 8.484, 5.731], [7.383, 0.137, 8.146], [5.687, 0.768, 6.337], [4.689, 8.05, 10.973], [4.26, 4.596, 11.113], [10.32, 5.95, 10.074], [10.448, 8.305, 8.812], [4.627, 1.017, 9.527], [8.121, 4.699, 10.574], [1.365, 6.654, 7.46], [8.922, 6.267, 7.891], [8.347, 7.679, 10.137], [2.356, 7.883, 9.732], [2.509, 8.99, 5.837], [9.81, 1.425, 12.667], [2.26, 10.498, 5.312], [3.213, 0.993, 10.323], [4.19, 7.248, 8.108], [8.236, 1.189, 9.014], [9.948, 6.637, 5.544], [6.011, 10.142, 7.478], [7.526, 5.428, 5.85], [3.879, 7.306, 9.738], [5.747, 3.474, 6.252], [5.084, 10.011, 12.725], [4.978, 2.168, 6.791], [9.363, 9.195, 12.168], [1.758, 2.166, 12.453], [4.911, 2.234, 8.435], [9.001, 5.64, 6.399], [6.971, 8.078, 12.31], [5.216, 6.1, 6.212], [1.629, 1.094, 7.736], [0.276, 2.718, 12.88], [0.963, 3.523, 7.899], [5.371, 8.424, 12.438], [9.494, 7.045, 9.172], [5.961, 0.841, 12.346], [2.286, 2.184, 10.925], [8.461, 7.882, 11.753], [3.932, 5.758, 10.057], [4.226, 5.11, 12.61], [8.27, 4.003, 14.498], [6.573, 4.87, 8.305], [2.074, 9.091, 7.39], [7.48, 0.365, 12.647], [5.741, 1.03, 10.717], [10.347, 4.072, 11.992], [5.812, 2.127, 13.282], [8.912, 0.272, 11.963], [6.244, 4.941, 6.698], [4.938, 7.596, 6.74], [1.471, 7.997, 8.385], [6.199, 8.6, 7.012], [1.042, 6.544, 5.861], [1.518, 5.007, 5.577], [0.704, 3.779, 6.297], [7.985, 6.073, 18.353], [0.864, 10.145, 20.146], [6.218, 6.35, 22.106], [9.718, 3.827, 21.916], [6.23, 3.419, 19.77], [7.968, 5.235, 22.398], [7.964, 9.114, 23.852], [7.851, 1.947, 16.02], [6.218, 3.826, 21.914], [8.017, 4.951, 20.264], [2.718, 6.349, 22.107], [7.953, 9.841, 16.019], [4.467, 5.236, 22.398], [0.966, 10.487, 22.384], [7.971, 6.675, 23.918], [2.784, 4.697, 18.198], [9.717, 1.106, 22.098], [9.467, 1.905, 18.159], [7.976, 10.073, 20.314], [1.112, 2.357, 19.581], [3.637, 2.336, 17.273], [4.465, 9.115, 23.855], [4.468, 6.674, 23.921], [0.936, 4.897, 20.177], [6.215, 9.078, 21.902], [4.466, 3.861, 23.867], [9.718, 6.352, 22.096], [4.466, 1.419, 23.912], [9.718, 9.081, 21.9], [6.218, 7.824, 23.488], [4.387, 6.1, 18.382], [2.665, 10.205, 18.342], [2.718, 9.076, 21.901], [0.947, 6.031, 18.505], [9.565, 3.36, 19.822], [4.395, 2.34, 19.84], [7.806, 7.6, 19.669], [0.967, 5.235, 22.397], [9.718, 7.823, 23.483], [0.968, 3.861, 23.869], [0.967, 1.418, 23.914], [2.918, 4.578, 15.174], [2.718, 7.824, 23.489], [2.717, 1.102, 22.096], [9.522, 9.883, 18.212], [4.578, 0.744, 18.169], [9.718, 2.568, 23.496], [6.217, 2.568, 23.494], [9.386, 4.582, 18.169], [0.726, 0.719, 18.186], [7.966, 3.861, 23.87], [6.289, 9.815, 18.088], [2.716, 3.825, 21.913], [4.611, 7.674, 19.58], [2.496, 7.373, 18.123], [4.466, 10.486, 22.382], [0.963, 6.674, 23.918], [6.217, 1.102, 22.1], [7.864, 0.692, 17.591], [2.777, 3.461, 19.904], [7.967, 1.419, 23.916], [2.639, 8.794, 19.8], [0.963, 7.613, 20.066], [6.298, 1.886, 18.247], [7.65, 7.126, 16.672], [0.966, 9.114, 23.854], [9.67, 8.711, 19.845], [7.967, 10.489, 22.383], [4.521, 10.174, 20.167], [0.844, 10.018, 16.507], [6.281, 8.954, 19.887], [2.717, 2.568, 23.492], [9.168, 6.484, 12.323], [6.902, 2.92, 14.709], [1.082, 5.536, 14.555], [1.02, 7.562, 15.259], [9.64, 3.294, 16.23], [2.447, 3.496, 16.622], [5.765, 3.952, 15.528], [6.104, 8.651, 15.964], [9.671, 8.537, 16.309], [6.174, 5.05, 18.35], [5.003, 7.74, 13.874], [7.898, 2.433, 20.203], [4.786, 5.566, 14.619], [0.782, 5.014, 16.601], [4.661, 6.933, 16.556], [1.108, 2.27, 16.768], [4.376, 4.944, 20.257], [2.618, 8.838, 16.331], [0.389, 3.338, 14.349], [9.867, 7.235, 18.164], [4.438, 10.081, 16.399]]}, "structure_after_r2SCAN": {"cell_angstrom": [10.5, 10.5, 29.0], "elements": "O O Si O Si O O O O O Si Si O O O O O O O Si O O Si O O O O O Si O O O O Si O Si O Si O O Si O O O Si O O O Si O Si Si Si Si Si O O O O O O O O O Si Si Si Si O Si O Si Hf O O O Hf Hf O O O O O O Hf Hf O O O O O O O O O O O O O O O Hf Hf O O Hf Hf O O Hf Hf O O O Hf O O Hf Hf Hf O Hf O O O O O Hf O O Hf Hf O Hf O O O O Hf Hf O O Hf Hf O Ti Tb O Tb Ti O Tb Tb O O O Tb O O O O Tb O O O", "tags": "000100110111100000111011001101010000010101100100101111111100111110000000112212212121222121111221222222112111122221221122112121122211211112121112111111111111111111111", "positions_angstrom": [[3.497, 2.172, 6.177], [4.709, 10.22, 8.504], [0.591, 2.062, 8.539], [7.442, 2.554, 9.219], [2.102, 1.363, 6.187], [1.678, 7.81, 5.079], [0.847, 2.071, 10.114], [3.028, 3.518, 10.576], [9.574, 1.588, 8.195], [8.716, 0.467, 10.36], [6.878, 3.989, 9.635], [9.411, 5.145, 11.209], [5.643, 3.92, 10.639], [1.025, 2.388, 5.522], [9.637, 4.157, 6.27], [4.038, 8.484, 5.731], [7.383, 0.137, 8.146], [5.687, 0.768, 6.337], [4.729, 8.134, 10.775], [4.196, 4.528, 11.074], [10.292, 5.928, 10.094], [10.448, 8.305, 8.812], [4.593, 1.006, 9.506], [8.088, 4.624, 10.515], [1.365, 6.654, 7.46], [8.922, 6.267, 7.891], [8.29, 7.625, 10.127], [2.332, 7.853, 9.734], [2.509, 8.99, 5.837], [9.84, 1.265, 12.582], [2.26, 10.498, 5.312], [3.197, 0.988, 10.353], [4.19, 7.248, 8.108], [8.236, 1.189, 9.014], [9.948, 6.637, 5.544], [6.011, 10.142, 7.478], [7.526, 5.428, 5.85], [3.857, 7.293, 9.696], [5.747, 3.474, 6.252], [5.061, 9.924, 12.71], [4.978, 2.168, 6.791], [9.14, 9.134, 12.173], [1.724, 2.249, 12.471], [4.911, 2.234, 8.435], [9.001, 5.64, 6.399], [6.809, 7.9, 12.343], [5.216, 6.1, 6.212], [1.629, 1.094, 7.736], [0.19, 2.595, 12.907], [0.963, 3.523, 7.899], [5.219, 8.345, 12.308], [9.485, 7.046, 9.174], [5.835, 0.793, 12.27], [2.251, 2.184, 10.932], [8.299, 7.803, 11.745], [3.926, 5.77, 10.096], [4.117, 4.885, 12.599], [7.854, 4.031, 14.165], [6.573, 4.87, 8.305], [2.074, 9.091, 7.39], [7.387, 0.52, 12.613], [5.739, 0.92, 10.642], [10.201, 4.035, 12.115], [5.372, 2.096, 13.011], [8.796, 0.228, 11.937], [6.244, 4.941, 6.698], [4.938, 7.596, 6.74], [1.471, 7.997, 8.385], [6.199, 8.6, 7.012], [1.042, 6.544, 5.861], [1.518, 5.007, 5.577], [0.704, 3.779, 6.297], [6.298, 5.94, 17.751], [-0.786, 9.928, 19.748], [4.488, 6.09, 21.662], [7.988, 3.567, 21.473], [4.502, 3.365, 19.266], [6.238, 4.975, 21.955], [6.234, 8.854, 23.408], [6.671, 2.092, 15.633], [4.488, 3.566, 21.471], [6.225, 4.732, 19.772], [0.988, 6.089, 21.664], [6.338, 10.001, 15.674], [2.738, 4.976, 21.954], [-0.764, 10.227, 21.94], [6.241, 6.415, 23.475], [1.24, 4.608, 17.754], [7.987, 0.846, 21.654], [8.003, 1.809, 17.771], [6.255, 9.864, 19.891], [-0.733, 2.139, 19.586], [2.544, 2.407, 16.171], [2.735, 8.855, 23.412], [2.738, 6.414, 23.478], [-0.728, 4.738, 19.713], [4.485, 8.818, 21.459], [2.736, 3.601, 23.424], [7.988, 6.092, 21.653], [2.736, 1.159, 23.469], [7.988, 8.821, 21.457], [4.489, 7.564, 23.045], [2.697, 6.048, 17.98], [1.094, 10.097, 17.931], [0.988, 8.816, 21.458], [-0.738, 5.945, 18.098], [7.839, 3.202, 19.418], [2.552, 2.197, 19.049], [6.018, 7.448, 19.084], [-0.763, 4.975, 21.953], [7.988, 7.563, 23.04], [-0.762, 3.601, 23.425], [-0.763, 1.158, 23.471], [1.678, 4.985, 14.912], [0.988, 7.564, 23.045], [0.987, 0.842, 21.653], [7.84, 9.802, 17.87], [2.936, 0.807, 17.483], [7.988, 2.308, 23.052], [4.487, 2.308, 23.051], [7.8, 4.485, 17.764], [-0.836, 0.589, 18.014], [6.236, 3.601, 23.427], [4.557, 9.909, 17.663], [0.986, 3.565, 21.469], [2.888, 7.522, 19.279], [0.837, 7.281, 17.712], [2.736, 10.226, 21.939], [-0.767, 6.414, 23.475], [4.487, 0.842, 21.656], [6.286, 0.802, 17.22], [0.933, 3.297, 19.393], [6.237, 1.159, 23.473], [1.008, 8.644, 19.391], [-0.748, 7.456, 19.616], [4.644, 1.955, 17.626], [6.002, 7.144, 16.175], [-0.764, 8.854, 23.411], [7.907, 8.507, 19.392], [6.237, 10.229, 21.939], [2.796, 9.993, 19.815], [-0.832, 10.136, 16.16], [4.526, 8.883, 19.426], [0.987, 2.308, 23.049], [9.024, 6.386, 12.281], [6.208, 3.253, 14.305], [-0.444, 5.584, 14.273], [-0.652, 7.577, 14.997], [8.645, 3.106, 16.058], [1.223, 3.495, 16.04], [5.261, 4.358, 15.251], [4.505, 8.826, 15.561], [8.002, 8.574, 15.924], [4.446, 4.995, 17.85], [4.418, 7.624, 13.5], [6.159, 2.214, 19.581], [3.785, 5.666, 14.54], [-0.749, 4.996, 16.249], [3.125, 7.116, 16.28], [0.076, 2.327, 17.109], [2.718, 4.707, 19.828], [0.925, 8.842, 15.986], [0.001, 2.98, 14.459], [8.165, 7.126, 17.704], [2.71, 10.122, 15.793]]}, "notes_on_the_results": {"known_limit": "Where our DFT code holds a lanthanide's 4f shell in the core, it uses pslibrary's PAW files with an added f projector. That projector was set by agreement with VASP, so a repeat in VASP isn't wholly independent. "}, "run_times": ["melt and quench of 2 cells with the learned potential PET-MAD, 64 runs (165 atoms): 2,053 to 5,616 s each on 4 vCPUs (AMD EPYC, Intel Xeon).", "r²SCAN relaxation in our DFT code, 128 runs (165 atoms): 130 to 933 s each on 16 vCPUs (AMD EPYC, Intel Xeon).", "HSE06 single point in our DFT code, 4 runs (165 atoms): 661 to 766 s each on 16 vCPUs (AMD EPYC)."]}